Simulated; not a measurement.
{"formula": "LaTaRu2", "space_group": "P4/mmm", "property": "optical response and colour of a metal", "method": {"name": "r²SCAN", "program": "dft", "known_error": "In our tests on 21 metals, its reflectance near 633 nm missed the measured one by 4 percentage points in the median, but by 19 to 28 in copper, TiN and AuAl₂, and in an earlier test by 38 in VN."}, "notes": ["The spectrum is that of independent particles, without local fields or spin–orbit coupling. The free electrons' damping isn't calculated, but taken as 0.1 eV. The transitions between bands are smeared by 0.1 eV, and their lifetimes, which would smooth peaks and dips, are left out.", "A reflectance is a flat surface's at normal incidence, and the colour is that of its mirror reflection in daylight. They and ε are means over polarisations. The film is free-standing and has that mean ε, and the sunlight is AM1.5G. The sphere is far smaller than the wavelength, and a value for a range is a mean over photon energy. The dip is the lowest clear local minimum from 390 to 750 nm, and its place is only rough.", "r²SCAN misplaces the f levels of La, so the transitions from or to them are unreliable.", "The lowest plasmon is taken as the first energy at which ε₁ rises through zero with an ε₂ under 2, or under 5 if that zero is sharp. The strongest peak of energy loss can lie far higher. Over 8 eV ε₁ often grazes zero, so the plasmon can be many eV wide, and another zero could have counted. Its energy hasn't been tested against measurement."], "values": {"unscreened_plasma_energy_of_free_electrons_eV": 5.11, "least_unscreened_plasma_energy_over_polarisations_eV": 4.81, "polarisation_of_plasmon_and_onset": "none, as they are those of the mean ε", "lowest_plasmon_eV": 12.19, "interband_onset_eV": null, "reflectance_percent": {"450 nm": 52, "550 nm": 52, "633 nm": 59, "650 nm": 59}, "permittivity_at_633_nm": {"ε1": -0.7, "ε2": 25}, "dip_in_reflectance": {"wavelength_nm": 490, "reflectance_percent": 49}, "interband_ε2": {"0.5 eV": 35, "0.75 eV": 39, "1 eV": 44, "1.25 eV": 36, "1.5 eV": 30, "2 eV": 24, "3 eV": 21, "5 eV": 12}, "plasmonic_quality_−ε1/ε2_at_633_nm": 0.03, "colour_CIELAB": {"L*": 78, "a*": 5, "b*": 2, "C*": 5}, "sunlight_absorbed_by_an_opaque_piece_percent": 40, "daylight_through_a_10_nm_film_percent": 22, "width_of_hyperbolic_range_eV": 0.0, "absorption_of_a_small_sphere_in_water_um2_per_um3": {"400 to 700 nm": 11, "700 to 1350 nm": 4.0}, "mean_interband_ε2_from_800_to_2500_nm": 38}, "structure": {"cell": {"a": 3.184, "c": 7.375}, "sites": [["La", "1a", 0, 0, 0], ["Ta", "1b", 0, 0, 0.5], ["Ru", "2h", 0.5, 0.5, 0.3001]], "relaxed_in": "r²SCAN", "starting_structure": "a calculated one from the Alexandria database"}, "ground_state": {"method": "r²SCAN", "program": "dft", "energy_above_hull_meV_per_atom": 98, "magnetic_order": "none"}, "notes_on_the_results": {"notes": ["The free electrons' plasma energy is 5.11 eV (5.3 across c and 4.8 along c). The mean ε₁ first rises through zero at 0.92 eV, but with an ε₂ of 43 that is too damped to count as a plasmon. The lowest zero that is sharp, or has little loss, is the plasmon at 12.19 eV.", "The mean ε₂ of the transitions between bands is already over 1 at 0.3 eV, the lowest energy that is looked at, so no onset is given. A clear window, in which it stays under 1 just above the plasmon, is looked for only where the plasmon lies under 5 eV.", "At 633 nm, by axis, ε is 2.6 + 29i across c and −7.2 + 19i along c. Depending on the polarisation, it reflects 58% across c and 61% along c, a contrast of 3 points.", "The absorption of a small sphere of it in water has no strong, clear peak between 0.5 and 5 eV, but rises to 46 μm² per μm³ by 5 eV. The sphere's plasmon needs ε₁ near −3.5 and a small ε₂.", "From 0.90 eV to 2.39 eV, ε₁ is negative for one polarisation and positive for another, and that is the widest of several such stretches. But to count as hyperbolic it has to be larger in size than ε₂ in both, and no such range is 0.05 eV wide. Within that stretch it comes nearest at 1.76 eV, where ε is 6.7 + 28i across c and −11 + 23i along c."]}, "run_times": {"this_property": ["r²SCAN single point with independent-particle optics (4 atoms, 768 k-points, 192-point k-mesh for the optics, 79 bands, k·p interpolation between the k-points): 83 s on 4 vCPUs (Intel Xeon)."]}}